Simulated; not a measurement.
{"formula": "BaEu2ZnO5", "space_group": "Pnma", "property": "the electronic and static permittivities, Born charges and optical vibrations at Γ", "method": {"name": "the dielectric response, starting from the crystal as relaxed in r²SCAN+D4", "program": "our DFT code", "run_in": "PBEsol+U", "as_run": ["In r²SCAN+D4 the gap is under 0.3 eV, so the crystal was relaxed again in PBEsol+U, with a U of 8.8 eV on Eu. Its cell is then 1.1% smaller, and its gap on the k-mesh is 2.41 eV."], "in_general": "Perturbation theory gives the electronic permittivity and, except in most magnets, the Born charges. Where it can't take the ground state's functional, another stands in. Harmonic vibrations give the ions' part. Against measurements, r²SCAN's electronic permittivity was typically 5% off (HSE06's 2%), at worst 31% high or 66% low, and the top frequency 3%. Across 120 crystals, r²SCAN's static permittivity was typically 4% off below 20, and 21% above. Our DFT code gives the electrons' response and force constants. A repeat uses VASP. Our own scripts take slopes where runs give only forces or Berry phases, impose symmetry and sum rules, find the modes, and apply Gonze and Lee's formulas.", "caveats": ["In our tests on other crystals, without a U, PBEsol's electronic permittivity was typically 10% above measurement, and more at narrow gaps."]}, "notes": ["Our DFT code calculated the response to a field and the vibrations at Γ by perturbation theory in PBEsol+U, for the relaxed crystal, in its magnetic order."], "values": {"electronic_permittivity": 4.81, "static_permittivity": 23.8, "refractive_index": 2.192, "birefringence": 0.035, "lowest_optical_vibration_at_Γ_in_cm⁻¹": 48, "highest_vibration_at_Γ_without_the_longitudinal_shift_in_cm⁻¹": 579, "highest_vibration_at_Γ_with_the_longitudinal_shift_in_cm⁻¹": 582}, "structure": {"cell": {"a": 12.496, "b": 5.765, "c": 7.178}, "sites": [["Ba", "4c", 0.0997, 0.25, 0.073], ["Eu", "4c", 0.2091, 0.25, 0.617], ["Eu", "4c", 0.4263, 0.25, 0.8951], ["Zn", "4c", 0.3504, 0.25, 0.3053], ["O", "4c", 0.4017, 0.25, 0.5654], ["O", "8d", 0.0653, 0.5052, 0.6693], ["O", "8d", 0.2253, 0.004, 0.3533]], "relaxed_in": "r²SCAN+D4", "starting_structure": "a measured one from the Crystallography Open Database"}, "notes_on_the_results": {"notes": ["In r²SCAN+D4 the gap is under 0.3 eV, so the crystal was relaxed again in PBEsol+U, with a U of 8.8 eV on Eu. Its cell is then 1.1% smaller, and its gap on the k-mesh is 2.41 eV. In our tests on other crystals, without a U, PBEsol's electronic permittivity was typically 10% above measurement, and more at narrow gaps.", "Electronic permittivity ε∞, with the ions held: 4.89 along a, 4.80 along b and 4.73 along c, with a mean of 4.81. Well below the gap and above the vibrations, the mean gives a refractive index of 2.192, and the birefringence is 0.035.", "Born charges in e, as means over directions, with their range over an element's sites: Ba +2.83, Eu +3.85 to +3.92, Zn +2.11, O −2.58 to −2.50.", "Static permittivity, with the ions free and the cell held: 22.0 along a, 27.9 along b and 21.6 along c, with a mean of 23.8. Of the 19.0 that the ions add to the mean, 2.33 comes from the vibration at 287 cm⁻¹ (kinetic energy 80% O and 11% Zn), 2.13 from that at 195 cm⁻¹ (86% O) and 1.92 from that at 70 cm⁻¹ (72% O and 21% Ba). The lowest vibration that adds 0.1 or more is at 64 cm⁻¹ (77% Ba and 19% Eu), and adds 0.50. The polar vibrations' mean frequency, weighted by what each adds and taken over inverse squares, is 120 cm⁻¹.", "Optical vibrations at Γ, without the longitudinal shift, run from 48 to 579 cm⁻¹, and number 105. The lowest one's kinetic energy is 45% Eu, 26% Ba and 24% O, and the highest one's 99% O. With the field that a long polar wave brings, the highest frequency in any direction is 582 cm⁻¹."]}, "run_times": {"this_calculation": ["Our DFT code, PBEsol+U single point, 2 runs (36 atoms, 16 k-points, spin-polarised): 44 to 45 s each on 4 vCPUs (AMD EPYC).", "Our DFT code, PBEsol+U single point (36 atoms, 80 k-points, spin-polarised): 36 s on 16 vCPUs (AMD EPYC).", "Our DFT code, PBEsol+U search for the lowest filling of the orbitals (36 atoms, 6 k-points, spin-polarised, light settings): 4.8 min on 4 vCPUs (AMD EPYC).", "Our DFT code, PBEsol+U relaxation (36 atoms, 16 k-points, spin-polarised, 5 steps): 32 s on 16 vCPUs (AMD EPYC).", "Our DFT code, PBEsol+U single point with band energies, 5 runs (36 atoms, 80 k-points, spin-polarised): from 36 s (bands at 12 k-points) to 63 s (bands at 31 k-points) on 16 vCPUs, summing to 4.6 min.", "Our DFT code, PBEsol+U DFPT Γ-point phonons, permittivity and Born charges with their ground state (36 atoms, 36 k-points, 144-point k-mesh for the field's response in a reduced basis, spin-polarised): 59 min on 32 vCPUs (AMD EPYC).", "Together these used 34 vCPU-hours."]}}